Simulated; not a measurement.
{"formula": "CuAg9Au2", "space_group": "P-1", "property": "orbital make-up of the electronic states", "method": {"name": "r²SCAN, with Löwdin's projections of the states", "program": "our DFT code", "known_error": "In our tests on 61 crystals, our DFT code and VASP agreed within 0.05 eV on a centre and 1 point on a share nine times in ten, but another choice of orbitals often changes a share by 10 to 60% of itself, and typically moves a centre by 0.1 eV, or by 0.3 for an early metal's d and 0.7 for a metal's p."}, "notes": ["Our DFT code projects the states on free atoms' orbitals, made orthogonal by Löwdin's method, and our own script averages over energy, so counts and shares are approximate.", "A shell's centre is the mean energy of the middle 80% of its filled states, over all its element's atoms, and its marks are the means around their 10% and 90% points. Its count includes its share of the bonds, so a formally empty shell has one too.", "Energies are from the Fermi level, and states are counted down to −12 eV. A shell may have gaps between its marks, so its centre is a mean and needn't be a level. Weight in a distant band can pull a mark far out, and the centre too.", "Densities of states are of both spins, and are converged to about 5%, except beside narrow peaks and in dips. Those at the Fermi level are averaged over about 0.1 eV, so beside a steep edge they take in its tail.", "These states are calculated without spin–orbit coupling, which would split Au 5d."], "caution": "Some of these results are doubtful; see the notes after them.", "values": {"filled_shells": {"Cu 3d": {"electrons_per_atom": 9.8, "centre_eV": -2.35, "lower_mark_eV": -3.8, "upper_mark_eV": -1.9}, "Ag 4d": {"electrons_per_atom": 9.9, "centre_eV": -4.78, "lower_mark_eV": -6.2, "upper_mark_eV": -3.3}, "Au 5d": {"electrons_per_atom": 9.8, "centre_eV": -4.41, "lower_mark_eV": -6.3, "upper_mark_eV": -2.7}}, "states_at_the_fermi_level_per_eV_per_atom": 0.26, "mean_states_per_eV_per_atom_in_ranges_from_the_fermi_level": {"−1.5 to 0 eV": 0.25, "−0.3 to 0 eV": 0.25, "0 to 0.3 eV": 0.26, "0 to 1.5 eV": 0.25}, "shares_at_the_fermi_level_percent": {"Ag 4d": 11, "Au 5d": 5, "Cu 3d": 3, "the rest": 81}, "states_at_the_fermi_level_per_eV_per_atom_of_its_element": {"Cu 3d": 0.079, "Ag 4d": 0.039, "Au 5d": 0.07}}, "structure": {"cell": {"a": 4.999, "b": 6.391, "c": 6.474, "alpha": 84.43, "beta": 82.21, "gamma": 82.6}, "sites": [["Cu", "1a", 0, 0, 0], ["Ag", "1h", 0.5, 0.5, 0.5], ["Ag", "2i", 0.0026, 0.3292, 0.6708], ["Ag", "2i", 0.2443, 0.2467, 0.2481], ["Ag", "2i", 0.2495, 0.9191, 0.5875], ["Ag", "2i", 0.5002, 0.1644, 0.8361], ["Au", "2i", 0.2473, 0.5951, 0.9177]], "relaxed_in": "r²SCAN", "starting_structure": "a calculated one from the Alexandria database"}, "ground_state": {"method": "r²SCAN", "program": "our DFT code", "energy_above_hull_meV_per_atom": 38, "magnetic_order": "none"}, "notes_on_the_results": {"notes": ["Within 1.5 eV of the Fermi level the density of states, per eV and atom and averaged over about 0.1 eV, is highest (0.27) at +1.45 eV. Within 1.5 eV of the Fermi level it is lowest (0.23) at −0.95 eV.", "The rest of the states lies in shells that aren't named, such as most elements' outer s, or in no orbital, as between the atoms. At the Fermi level it is so large that the named shells are a poor description. Most metals' empty p shells aren't projected on, so their neighbours' counts and shares take in part of that weight."]}, "run_times": {"this_property": ["Our DFT code, r²SCAN single point with density of states (12 atoms, 252 k-points, 1,694-point k-mesh for the density of states): 93 s on 16 vCPUs (AMD EPYC)."]}}